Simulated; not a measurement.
{"formula": "Pt3P2S8", "space_group": "P-3m1", "property": "spin–orbit splittings at the band edges", "method": {"name": "r²SCAN with spin–orbit coupling", "program": "dft", "known_error": "In our tests on 11 semiconductors with no atom heavier than tellurium, r²SCAN's split-off energies were typically 5% under the measured ones (in Carrier and Wei, arXiv:cond-mat/0403409), while its gaps are usually too narrow, and its spin splittings have had only one test against measurement (Sakano et al., arXiv:1205.3005)."}, "notes": ["The bands, and so the gap, were made self-consistent with spin–orbit coupling, with no atom moved.", "The crystal has an inversion, which with time reversal keeps every level twofold, so no band's spins are split.", "Coordinates of k are in the reciprocal axes of the conventional cell.", "The remaining notes are on the crystal's structure and ground state.", "The gap in r²SCAN+rVV10 is typically 20 to 30% too narrow, by our tests.", "With spin–orbit coupling a gap in r²SCAN+rVV10 is usually too narrow, so it needn't be nearer the real one than the gap without."], "structure": {"cell": {"a": 6.949, "c": 7.352}, "sites": [["Pt", "3e", 0.5, 0, 0], ["P", "2d", "1/3", "2/3", 0.3327], ["S", "2d", "1/3", "2/3", 0.5918], ["S", "6i", 0.1815, 0.8185, 0.1795]], "relaxed_in": "r²SCAN+rVV10", "starting_structure": "a calculated one, made by putting other elements into a structure from the Materials Project or the Crystallography Open Database and relaxing it with the learned potential PET-OMat"}, "values": {"r²SCAN_gap_without_the_coupling_eV": 2.04, "r²SCAN_gap_with_the_coupling_eV": 1.76, "valence_top_at": "A", "conduction_bottom_at": "near k = (0, 0, 0.25)", "valence_spin_splitting_meV": 0, "valence_spin_splitting_coefficient_α_eV_Å": 0, "conduction_spin_splitting_meV": 0, "conduction_spin_splitting_coefficient_α_eV_Å": 0}, "ground_state": {"method": "r²SCAN+rVV10", "program": "dft", "energy_above_hull_meV_per_atom": 53, "magnetic_order": "none"}, "notes_on_the_results": {"notes": ["Without the coupling, neither edge is a threefold level that lies clear of the other bands, so no split-off energy is given."]}, "run_times": {"this_property": ["r²SCAN single point, 2 runs (13 atoms): 5 s (36 k-points) and 10 s (135 k-points) on 4 vCPUs.", "r²SCAN single point with band energies, 4 runs (13 atoms, 36 k-points): from 6 s (bands at 18 k-points) to 16 s (bands at 39 k-points) on 4 vCPUs, summing to 39 s.", "r²SCAN+SOC single point with band energies (13 atoms, 36 k-points, with a search for the band edges over many further k-points): 11 s on 16 vCPUs (AMD EPYC).", "Together these used 6.5 vCPU-minutes."]}}